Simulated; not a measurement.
{"material": "Mo(110) on LiAlO₂(100) (γ-LiAlO₂ structure)", "family": "metal films on oxides and halides", "design": {"metal": "Mo(110)", "substrate": "LiAlO2(100)"}, "interface": "Mo(110) on LiAlO₂(100) (γ-LiAlO₂ structure)", "metal_structure": "bcc", "model": "A clean film on a clean face, at 0 K. It is strained to a common cell with at least six of its atoms to a layer, and never to a smaller one or a multiple of that, even where the two lattices match, so it usually meets the face at many different sites. The work of adhesion is the work to part them, or twice the metal's surface energy if that is less. The contact angle follows from it by the Young–Dupré equation.", "method": "r²SCAN+rVV10 with PAW, in the DFT code. The learned potential PET-MAD searched for the face's reconstruction and the film's placing, and DFT relaxed the lowest that it found, with the ceramic's lower half held and the film's outer layers rigid. There is no dipole correction. The search had left different reconstructions on the slab's top and its underside, and the film was laid on each. The first is the top's, and the second is the underside's, copied to the top. The work is counted from the more stable interface, which is the second, to the lower of the two bare slabs and of the two free films. The structures, the distances and the work before the sides relax are that interface's. The ceramic's surface energy is that of a slab with the lower of those two reconstructions on both sides, by r²SCAN+rVV10, with its own PAW datasets and a smooth cutoff centred on 540 eV. Each material's crystal, the ceramic's surface energy and the metal's were calculated once beforehand, and aren't among this design's timed runs. The crystals are from the DFT code, and a surface energy whose method isn't given above is from the DFT code.", "check_against_measurements": {"summary": "The work of adhesion was compared with published wetting, mostly read at second hand (Harding 1970, Ogino 1973, Li 1992, Gladkikh 2015, and others). Nearly all is of liquid drops, whose works were divided by 0.78, the median ratio of the liquids' measured tensions to the calculated surface energies. On 46 pairs, changes were 0.73 J/m² off, against 0.84 for predicting none, but changes of substrate alone were no better than predicting none, and Fe, Co and Ni on silica came out about 1 J/m² too low. So the least change is supported only for a change of metal. A single contact angle, fitted to all pairs, does better, at 0.60. Pairs that reacted in the laboratory were left out, though some are allowed here, such as Ti on MgO. The angle was not scored, and the height and the barrier are unchecked. Three pairs that were found later, on Y₂O₃ and BaTiO₃, were missed by 0.4 to 0.6 J/m², and leave those figures nearly as they are. Only 16 of the listed crystals were compared, so the rest are unchecked, as are films of Sb, Bi and compounds.", "properties": {"work of adhesion": {"bar": "missed, with an error in a change of 0.73 J/m² where at most 0.45 was allowed, and 73% of signs right where 80% were needed", "least_change_taken_as_resolved": "0.8 J/m²"}}, "failed": {"a work of adhesion's change between two substrates": "an error in a change of 0.68 J/m², against a bar of 0.45 and 0.60 for predicting no change"}}, "caution": "Some of these results are doubtful; see the notes after them.", "work_of_adhesion_J_per_m2": 1.48, "work_to_part_J_per_m2": 1.48, "work_to_part_before_sides_relax_J_per_m2": 2.76, "work_to_part_by_PET_MAD_J_per_m2": null, "given_back_as_sides_relax_J_per_m2": {"film": 0.16, "ceramic": 1.12}, "contact_angle_degrees": 124, "metal_surface_energy_J_per_m2": 3.37, "ceramic_surface_energy_mean_of_both_faces_J_per_m2": 1.15, "first_layer_above_highest_ceramic_atom_angstrom": 1.96, "first_layer_to_nearest_ceramic_atom": {"Mo–O": {"least_angstrom": 2.04, "mean_angstrom": 2.68, "film_atoms": 9, "film_atoms_near_the_least": 4, "near_means_within_angstrom": 0.35}, "Mo–Al": {"least_angstrom": 2.68, "mean_angstrom": 3.05, "film_atoms": 9, "film_atoms_near_the_least": 5, "near_means_within_angstrom": 0.35}, "Mo–Li": {"least_angstrom": 2.75, "mean_angstrom": 3.14, "film_atoms": 9, "film_atoms_near_the_least": 5, "near_means_within_angstrom": 0.35}}, "in_the_top_angstrom_of_a_cell_of_the_bare_face": "4 O, 2 Li and 2 Al, for the reconstruction under the film", "area_angstrom2": 64.1, "film_principal_strains": [0.0405, -0.0203], "angle_as_laid_between_film_shortest_in_plane_bond_and_face_shortest_repeat_degrees": 31.2, "k_mesh": [5, 2, 1], "electron_barrier_with_HSE06_edges_eV": 2.31, "ceramic_HSE06_gap_on_its_mesh_eV": 6.6, "barrier_range_over_the_middle_atoms_eV": 0.58, "barrier_definition": "The bulk's HSE06 conduction edge, lined up on the electrostatic potential at the slab's middle atoms, less the slab's r²SCAN+rVV10 Fermi level. The range is the span of those atoms' line-ups. That span is between single sites of a thin, relaxed slab, and isn't the mean's error. In 173 test designs the innermost atoms alone moved the mean by at most about 0.25 eV.", "crystals": ["LiAlO₂ is indexed in P41212, with a = 5.143 Å, c = 6.233 Å, as DFT relaxed it. It started from the Crystallography Open Database's entry 4002659, which PET-MAD relaxed first."], "structure_relaxed_by_PET_MAD": {"cell_angstrom": [[5.143, 0.0, 0.0], [0.0, 12.466, 0.0], [0.0, 0.0, 28.248]], "elements": ["O", "O", "Al", "Al", "Li", "Li", "O", "O", "O", "O", "Li", "Li", "Al", "Al", "O", "O", "O", "O", "Al", "Al", "Li", "Li", "O", "O", "O", "O", "Li", "Li", "Al", "Al", "O", "O", "O", "O", "Al", "Al", "Li", "Li", "O", "O", "O", "O", "Li", "Li", "Al", "Al", "O", "O", "O", "O", "Al", "Al", "Li", "Li", "O", "O", "O", "O", "Li", "Li", "Al", "Al", "O", "O", "Mo", "Mo", "Mo", "Mo", "Mo", "Mo", "Mo", "Mo", "Mo", "Mo", "Mo", "Mo", "Mo", "Mo", "Mo", "Mo", "Mo", "Mo", "Mo", "Mo", "Mo", "Mo", "Mo", "Mo", "Mo", "Mo", "Mo", "Mo", "Mo", "Mo", "Mo", "Mo", "Mo", "Mo", "Mo", "Mo"], "positions_angstrom": [[3.556, 4.711, 5.5], [3.556, 10.944, 5.5], [1.791, 1.472, 5.856], [1.791, 7.705, 5.856], [1.772, 4.626, 5.553], [1.772, 10.859, 5.553], [3.462, 1.396, 5.662], [3.462, 7.628, 5.662], [0.86, 0.061, 5.994], [0.86, 6.294, 5.994], [4.214, 3.12, 5.992], [4.214, 9.353, 5.992], [4.23, 12.344, 6.153], [4.23, 6.111, 6.153], [1.057, 2.955, 6.252], [1.057, 9.188, 6.252], [4.117, 6.112, 7.959], [4.117, 12.345, 7.959], [0.855, 3.137, 8.02], [0.855, 9.37, 8.02], [0.889, 12.423, 8.099], [0.889, 6.19, 8.099], [4.273, 3.225, 8.186], [4.273, 9.458, 8.186], [1.718, 4.545, 8.563], [1.718, 10.778, 8.563], [3.53, 1.558, 8.671], [3.53, 7.791, 8.671], [3.472, 4.675, 8.729], [3.472, 10.908, 8.729], [1.504, 1.688, 8.777], [1.504, 7.921, 8.777], [3.62, 4.799, 10.486], [3.648, 11.014, 10.494], [1.673, 1.553, 10.535], [1.685, 7.79, 10.556], [1.611, 4.668, 10.611], [1.657, 10.887, 10.637], [3.421, 1.426, 10.708], [3.436, 7.676, 10.723], [0.873, 0.108, 11.104], [0.848, 6.372, 11.169], [4.168, 3.113, 11.174], [4.25, 9.354, 11.256], [4.269, -0.007, 11.253], [4.236, 6.221, 11.285], [1.028, 2.964, 11.37], [1.126, 9.184, 11.486], [3.968, 6.069, 13.019], [4.114, 12.36, 13.002], [0.783, 3.072, 13.125], [0.983, 9.344, 13.258], [0.93, -0.002, 13.239], [0.897, 6.259, 13.298], [4.156, 3.213, 13.226], [4.362, 9.51, 13.384], [1.584, 4.533, 13.716], [1.81, 10.839, 13.745], [3.364, 1.524, 13.623], [3.513, 7.739, 13.767], [3.37, 4.656, 13.897], [3.567, 10.996, 13.939], [1.505, 1.665, 13.893], [1.577, 7.957, 14.216], [7.147, 11.412, 16.101], [4.826, 9.989, 16.216], [7.754, 8.601, 16.182], [6.673, 14.089, 15.905], [4.354, 12.753, 16.208], [6.249, 16.952, 16.01], [9.092, 15.505, 16.181], [5.62, 19.651, 16.138], [8.544, 18.322, 16.332], [8.67, 10.676, 18.284], [6.398, 9.302, 18.292], [4.12, 7.927, 18.32], [8.114, 13.443, 18.273], [5.833, 12.093, 18.27], [7.554, 16.179, 18.228], [5.294, 14.86, 18.253], [6.964, 18.988, 18.315], [4.722, 17.595, 18.31], [7.266, 11.37, 20.526], [4.98, 9.985, 20.526], [7.837, 8.6, 20.526], [6.694, 14.141, 20.526], [4.409, 12.756, 20.526], [6.123, 16.911, 20.526], [8.98, 15.526, 20.526], [5.552, 19.681, 20.526], [8.408, 18.296, 20.526], [8.694, 10.678, 22.748], [6.409, 9.293, 22.748], [4.123, 7.908, 22.748], [8.123, 13.448, 22.748], [5.837, 12.063, 22.748], [7.551, 16.218, 22.748], [5.266, 14.833, 22.748], [6.98, 18.988, 22.748], [4.694, 17.603, 22.748]]}, "structure_relaxed_by_DFT": {"cell_angstrom": [[5.143, 0.0, 0.0], [0.0, 12.466, 0.0], [0.0, 0.0, 28.248]], "elements": ["O", "O", "Al", "Al", "Li", "Li", "O", "O", "O", "O", "Li", "Li", "Al", "Al", "O", "O", "O", "O", "Al", "Al", "Li", "Li", "O", "O", "O", "O", "Li", "Li", "Al", "Al", "O", "O", "O", "O", "Al", "Al", "Li", "Li", "O", "O", "O", "O", "Li", "Li", "Al", "Al", "O", "O", "O", "O", "Al", "Al", "Li", "Li", "O", "O", "O", "O", "Li", "Li", "Al", "Al", "O", "O", "Mo", "Mo", "Mo", "Mo", "Mo", "Mo", "Mo", "Mo", "Mo", "Mo", "Mo", "Mo", "Mo", "Mo", "Mo", "Mo", "Mo", "Mo", "Mo", "Mo", "Mo", "Mo", "Mo", "Mo", "Mo", "Mo", "Mo", "Mo", "Mo", "Mo", "Mo", "Mo", "Mo", "Mo", "Mo", "Mo"], "positions_angstrom": [[3.556, 4.711, 5.5], [3.556, 10.944, 5.5], [1.791, 1.472, 5.856], [1.791, 7.705, 5.856], [1.772, 4.626, 5.553], [1.772, 10.859, 5.553], [3.462, 1.396, 5.662], [3.462, 7.628, 5.662], [0.86, 0.061, 5.994], [0.86, 6.294, 5.994], [4.214, 3.12, 5.992], [4.214, 9.353, 5.992], [4.23, 12.344, 6.153], [4.23, 6.111, 6.153], [1.057, 2.955, 6.252], [1.057, 9.188, 6.252], [4.117, 6.112, 7.959], [4.117, 12.345, 7.959], [0.855, 3.137, 8.02], [0.855, 9.37, 8.02], [0.889, 12.423, 8.099], [0.889, 6.19, 8.099], [4.273, 3.225, 8.186], [4.273, 9.458, 8.186], [1.718, 4.545, 8.563], [1.718, 10.778, 8.563], [3.53, 1.558, 8.671], [3.53, 7.791, 8.671], [3.472, 4.675, 8.729], [3.472, 10.908, 8.729], [1.504, 1.688, 8.777], [1.504, 7.921, 8.777], [3.619, 4.794, 10.482], [3.646, 11.016, 10.49], [1.668, 1.552, 10.537], [1.694, 7.788, 10.552], [1.616, 4.663, 10.629], [1.662, 10.885, 10.643], [3.418, 1.426, 10.698], [3.448, 7.673, 10.695], [0.874, 0.103, 11.099], [0.857, 6.367, 11.158], [4.156, 3.114, 11.194], [4.241, 9.358, 11.286], [4.265, -0.007, 11.257], [4.239, 6.22, 11.273], [1.01, 2.96, 11.365], [1.15, 9.186, 11.468], [3.968, 6.071, 12.997], [4.125, 12.367, 13.003], [0.771, 3.071, 13.123], [0.992, 9.352, 13.236], [0.951, -0.002, 13.202], [0.902, 6.259, 13.246], [4.15, 3.214, 13.254], [4.373, 9.516, 13.325], [1.56, 4.53, 13.7], [1.824, 10.835, 13.741], [3.357, 1.518, 13.621], [3.498, 7.751, 13.73], [3.348, 4.673, 13.894], [3.591, 10.991, 13.946], [1.496, 1.677, 13.898], [1.56, 7.964, 14.194], [7.185, 11.384, 16.125], [4.871, 9.948, 16.244], [7.76, 8.618, 16.187], [6.678, 14.105, 15.936], [4.368, 12.739, 16.2], [6.262, 16.947, 16.045], [9.058, 15.506, 16.18], [5.602, 19.662, 16.125], [8.533, 18.321, 16.303], [8.675, 10.667, 18.307], [6.406, 9.285, 18.316], [4.128, 7.919, 18.341], [8.127, 13.44, 18.286], [5.833, 12.091, 18.288], [7.572, 16.18, 18.254], [5.284, 14.846, 18.264], [6.973, 19.002, 18.31], [4.73, 17.618, 18.313], [7.268, 11.376, 20.506], [4.982, 9.991, 20.506], [7.839, 8.606, 20.506], [6.696, 14.146, 20.506], [4.411, 12.761, 20.506], [6.125, 16.916, 20.506], [8.982, 15.531, 20.506], [5.554, 19.686, 20.506], [8.411, 18.301, 20.506], [8.696, 10.683, 22.729], [6.411, 9.298, 22.729], [4.125, 7.913, 22.729], [8.125, 13.453, 22.729], [5.839, 12.068, 22.729], [7.554, 16.224, 22.729], [5.268, 14.838, 22.729], [6.982, 18.994, 22.729], [4.696, 17.609, 22.729]]}, "notes_on_the_results": {"warnings": ["The ceramic's top, from which the height is taken, is at its highest O, and 0.47 Å above the bare face's. Of the atoms in its outer 1 Å, 4 of 8 O have risen by 0.13 to 0.47 Å and 3 of 4 Al have risen by 0.15 to 0.59 Å. The rest have kept their heights within 0.1 Å.", "The film lies on a reconstruction that, when bare, is 0.44 J/m² above the other. The work to part assumes that the face has time to rebuild as it's bared, and would be 1.92 J/m² if it hadn't. A film that is laid cold may stay on the lower reconstruction, where it takes 1.09 J/m² to part.", "The face's reconstructions come from short searches, so the film or the bare face may prefer yet another."], "why_null": "work_to_part_by_PET_MAD_J_per_m2 wasn't calculated for the slabs that give the work to part."}, "run_times": ["search of a film's placings with PET-MAD (100 atoms): 133 s on 16 vCPUs (AMD EPYC).", "r²SCAN+rVV10 relaxation of a slab, 5 runs (36 to 100 atoms): 41 to 242 s each on 16 vCPUs (AMD EPYC, Intel Xeon).", "r²SCAN+rVV10 single point of a bare slab, 2 runs (64 atoms): 14 to 15 s each on 16 vCPUs (AMD EPYC).", "r²SCAN+rVV10 single point of a bare film in the DFT code, 2 runs (36 atoms): 18 to 26 s each on 16 vCPUs (AMD EPYC, Intel Xeon).", "r²SCAN+rVV10 single point of a joined cell, 2 runs (100 atoms): 52 to 83 s each on 16 vCPUs (AMD EPYC, Intel Xeon).", "r²SCAN+rVV10 single point of a crystal (16 atoms): 6 s on 16 vCPUs (Intel Xeon).", "HSE06 single point of a crystal (16 atoms): 14 s on 16 vCPUs (Intel Xeon).", "search of a film's placings with PET-MAD (100 atoms): 72 s on 16 vCPUs (AMD EPYC).", "r²SCAN+rVV10 relaxation of a joined cell (100 atoms): 108 s on 16 vCPUs (AMD EPYC).", "r²SCAN+rVV10 relaxation of a bare slab, 2 runs (64 atoms): 100 to 353 s each on 16 vCPUs (Intel Xeon).", "r²SCAN+rVV10 relaxation of a bare film in the DFT code, 2 runs (36 atoms): 108 to 360 s each on 16 vCPUs (Intel Xeon)."]}